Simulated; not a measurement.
{"material": "amorphous Hf₆₁Ti₁₉Si₁₂Ta₈ oxide", "family": "amorphous high-κ oxides", "design": {"base": "Hf", "second": "Ta", "second_percent": 8, "third": "Si", "third_percent": 12, "fourth": "Ti", "fourth_percent": 19, "nitrogen": 0}, "nominal_atomic_percent": {"Hf": 20.07, "O": 67.11, "Si": 3.95, "Ta": 2.63, "Ti": 6.25}, "method": "One cell of this glass, which learned potentials quenched from the melt and DFT then relaxed. One cell's values scatter about the glass's. Springs kept the hot anions from pairing. So fast a quench leaves more disorder than a real glass has, and the composition may really crystallise or unmix. VASP then calculated the cells in r²SCAN+rVV10 at one k-point, without spin. A cell counts as relaxed if no force is over 0.15 eV/Å. A learned potential proposes how the ions follow a strain or a field, and directions in which it slides are pinned. That can leave one cell's modulus a fifth too high. The moduli are Voigt's averages, an upper bound. Neighbours are counted within 1.32 times the cation's usual distance to its three nearest anions, and their means are over the cations. The mean bond length averages each kind of bond's median. The formation energy is from the elements' crystals and molecules, whose runs had their own cutoff and k-meshes, with no correction. The electrons' responses are plain r²SCAN's. The spectrum is of independent electrons on a finer mesh, with the empty bands raised by HSE06's shift. Tauc's line is fitted where α is 30,000 to 200,000 per cm, and no gap is given where it ends well below the cells' lowest transitions. The index is at 633 nm, from ε∞ in a finite field, with that spectrum's dispersion.", "check_against_measurements": {"summary": "Against measurements on dense films and bulk glasses of oxides and oxynitrides, this method's mean error, and its root-mean-square error in a change, were: density 1% low and 5% (45 cases); Young's modulus 18% low and 21% (29 cases); index 1% high and 3% (34 cases); dielectric constant κ 3% low and 37% (76 cases); Tauc gap 13% low and 23% (31 cases, and 1 with no value). Over amorphous materials of all sorts, they were 1% high and 2% for 50 bond lengths, and 1% high and 13% for 53 coordination numbers. No formation energy or thermal conductivity was compared.", "properties": {"density": {"bar": "met", "least_change_taken_as_resolved": "12%"}, "Young's modulus": {"bar": "missed, with an error in a change of 21% (23% among films), against a bar of 11% and 64% for predicting no change", "least_change_taken_as_resolved": "26%"}, "refractive index": {"bar": "missed, with an error in a change of 4.1% among films, against a bar of 3.5% and 19% for predicting no change", "least_change_taken_as_resolved": "7%"}, "dielectric constant κ": {"bar": "missed, with an error in a change of 37% (45% among films), against a bar of 15% and 90% for predicting no change", "least_change_taken_as_resolved": "57%"}, "Tauc gap": {"bar": "missed, with an error in a change of 23%, against a bar of 9% and 39% for predicting no change", "least_change_taken_as_resolved": "26%"}, "mean bond length": {"bar": "missed, with an error in a change of 2.7% among films, against a bar of 2% and 22% for predicting no change", "least_change_taken_as_resolved": "4%"}, "mean coordination number": {"bar": "missed, with an error in a change of 13% (15% among films), against a bar of 10% and 69% for predicting no change", "least_change_taken_as_resolved": "17%"}}}, "atoms_in_the_cell": {"Hf": 20, "O": 67, "Si": 4, "Ta": 2, "Ti": 7}, "density_g_per_cm3": 6.943, "youngs_modulus_gpa": 125.304, "mean_coordination": 5.727, "mean_bond_length_angstrom": 2.025, "formation_energy_ev_per_atom": -3.475, "static_dielectric_constant": 15.08, "refractive_index": 2.021, "tauc_gap_ev": 4.238, "bulk_modulus_gpa": 101.454, "shear_modulus_gpa": 48.411, "electronic_dielectric_constant": 3.948, "hse06_gap_between_levels_at_gamma_ev": 4.192, "failures": [], "structure_from_the_learned_potential": {"cubic_cell_side_angstrom": 10.987, "positions_angstrom": {"Hf": [[1.828, 4.933, 4.431], [6.437, 0.913, 9.565], [5.535, 0.662, 4.04], [9.551, 0.545, 7.346], [5.485, 4.253, 8.383], [0.927, 5.65, 8.12], [0.339, 2.195, 10.139], [8.982, 3.871, 8.716], [7.488, 4.042, 3.007], [8.946, 10.204, 3.961], [3.219, 1.189, 0.779], [1.669, 9.331, 7.073], [7.638, 2.409, 5.941], [1.13, 9.625, 10.971], [9.784, 6.942, 3.285], [3.155, 6.37, 10.214], [8.701, 1.705, 1.054], [8.304, 9.362, 0.688], [0.21, 2.103, 2.98], [3.867, 10.157, 9.36]], "O": [[8.462, 0.103, 2.269], [9.188, 8.698, 2.49], [3.079, 5.979, 8.22], [8.656, 3.914, 4.907], [0.158, 3.838, 8.947], [5.638, 10.041, 10.544], [7.256, 3.832, 7.448], [4.484, 2.706, 7.573], [10.772, 1.553, 1.065], [4.847, 0.373, 2.103], [8.518, 7.395, 7.913], [6.145, 5.012, 1.621], [6.812, 2.193, 4.035], [2.035, 0.789, 2.634], [6.337, 4.715, 4.492], [2.273, 7.883, 0.331], [3.936, 1.432, 4.995], [1.29, 5.945, 10.008], [2.973, 10.923, 7.467], [0.395, 7.578, 7.345], [8.938, 0.87, 5.381], [4.364, 1.198, 10.123], [9.295, 2.692, 10.324], [4.722, 9.884, 5.029], [3.181, 8.067, 6.46], [2.009, 9.685, 4.662], [5.88, 8.353, 6.917], [9.415, 8.219, 5.019], [0.486, 3.019, 4.761], [4.04, 3.107, 1.543], [8.274, 9.807, 7.09], [0.362, 6.719, 2.063], [10.924, 0.12, 3.734], [1.618, 3.747, 2.655], [1.64, 0.6, 10.606], [1.206, 9.292, 2.17], [3.725, 4.606, 4.575], [6.395, 2.996, 9.831], [4.528, 4.742, 10.221], [6.126, 0.934, 6.097], [2.886, 5.589, 1.289], [10.766, 9.95, 6.729], [1.352, 4.715, 6.356], [3.804, 8.582, 2.582], [9.342, 2.856, 2.678], [1.846, 9.313, 9.069], [7.92, 0.253, 10.746], [6.572, 9.045, 1.831], [6.145, 6.36, 8.741], [8.352, 5.45, 9.674], [8.535, 5.686, 2.675], [2.285, 6.895, 3.948], [10.87, 0.926, 8.718], [6.977, 2.687, 1.387], [10.199, 9.488, 10.949], [10.756, 5.637, 4.56], [9.93, 5.256, 7.322], [7.806, 1.283, 8.078], [3.299, 10.108, 0.391], [4.17, 8.075, 9.225], [5.045, 5.484, 6.683], [7.056, 10.132, 4.593], [9.612, 2.688, 6.956], [2.02, 3.049, 0.207], [7.749, 7.951, 10.384], [4.957, 6.977, 4.618], [5.447, 10.78, 8.069]], "Si": [[1.388, 10.419, 3.336], [5.043, 5.398, 5.049], [2.632, 3.993, 1.385], [7.666, 6.85, 9.214]], "Ta": [[3.732, 8.391, 4.493], [10.289, 4.177, 5.788]], "Ti": [[1.986, 7.38, 2.07], [5.606, 3.786, 0.566], [5.039, 9.659, 1.319], [9.648, 8.297, 6.847], [6.539, 9.954, 6.474], [4.287, 1.136, 6.73], [4.633, 7.208, 7.624]]}}, "structure_relaxed_by_dft": {"cubic_cell_side_angstrom": 10.924, "positions_angstrom": {"Hf": [[1.826, 4.894, 4.409], [6.392, 0.91, 9.497], [5.515, 0.655, 3.989], [9.485, 0.538, 7.286], [5.405, 4.235, 8.34], [0.912, 5.615, 8.099], [0.353, 2.175, 10.065], [8.887, 3.819, 8.668], [7.477, 4.015, 2.987], [8.909, 10.127, 3.958], [3.212, 1.193, 0.789], [1.636, 9.275, 7.005], [7.566, 2.425, 5.889], [1.128, 9.575, 10.902], [9.739, 6.896, 3.263], [3.14, 6.35, 10.172], [8.672, 1.676, 1.048], [8.261, 9.31, 0.697], [0.229, 2.093, 2.97], [3.814, 10.119, 9.296]], "O": [[8.402, 0.086, 2.265], [9.17, 8.652, 2.465], [3.08, 5.897, 8.197], [8.645, 3.888, 4.859], [0.162, 3.816, 8.892], [5.599, 9.972, 10.463], [7.18, 3.828, 7.387], [4.381, 2.711, 7.522], [10.735, 1.496, 1.061], [4.849, 0.381, 2.057], [8.439, 7.329, 7.879], [6.074, 5.006, 1.673], [6.794, 2.166, 3.962], [2.045, 0.776, 2.624], [6.35, 4.634, 4.53], [2.287, 7.858, 0.341], [3.895, 1.456, 4.912], [1.261, 5.946, 9.982], [2.934, 10.858, 7.404], [0.384, 7.531, 7.297], [8.879, 0.874, 5.338], [4.354, 1.2, 10.065], [9.252, 2.646, 10.259], [4.69, 9.859, 5.043], [3.165, 8.005, 6.436], [1.998, 9.621, 4.657], [5.841, 8.298, 6.872], [9.329, 8.151, 4.983], [0.528, 2.978, 4.762], [4.027, 3.085, 1.563], [8.21, 9.746, 7.072], [0.388, 6.645, 2.06], [10.859, 0.119, 3.73], [1.6, 3.727, 2.638], [1.664, 0.6, 10.504], [1.179, 9.23, 2.165], [3.731, 4.587, 4.494], [6.373, 2.993, 9.748], [4.489, 4.703, 10.191], [6.06, 0.965, 6.048], [2.899, 5.575, 1.309], [10.677, 9.881, 6.63], [1.366, 4.685, 6.334], [3.779, 8.559, 2.581], [9.315, 2.848, 2.65], [1.819, 9.248, 9.003], [7.869, 0.247, 10.683], [6.527, 8.965, 1.846], [6.078, 6.308, 8.715], [8.284, 5.394, 9.654], [8.492, 5.662, 2.614], [2.291, 6.872, 3.955], [10.839, 0.918, 8.627], [6.967, 2.707, 1.356], [10.13, 9.42, 10.862], [10.712, 5.606, 4.538], [9.859, 5.229, 7.301], [7.745, 1.303, 8.014], [3.269, 10.059, 0.39], [4.13, 8.034, 9.178], [5.001, 5.459, 6.635], [7.012, 10.093, 4.565], [9.541, 2.668, 6.921], [2.02, 3.049, 0.196], [7.663, 7.902, 10.347], [4.984, 6.941, 4.554], [5.393, 10.728, 7.999]], "Si": [[1.38, 10.354, 3.326], [5.045, 5.365, 5.004], [2.632, 3.98, 1.385], [7.597, 6.792, 9.191]], "Ta": [[3.728, 8.338, 4.484], [10.26, 4.14, 5.78]], "Ti": [[1.994, 7.337, 2.073], [5.589, 3.786, 0.583], [5.012, 9.588, 1.293], [9.566, 8.229, 6.81], [6.472, 9.912, 6.437], [4.213, 1.153, 6.652], [4.597, 7.164, 7.582]]}}, "run_times": ["melt and quench on the learned potential PET-MAD-S 1.6 (with VASP's single points, to correct its pressure), 6 runs (97 to 104 atoms): 6,436 to 11,162 s each on 4 vCPUs (AMD EPYC).", "r²SCAN+rVV10 relaxation in VASP, 6 runs (97 to 104 atoms): 261 to 1,583 s each on 16 vCPUs (AMD EPYC, Intel Xeon).", "r²SCAN response to a field in VASP, 4 runs (97 to 104 atoms): 1,526 to 2,731 s each on 16 vCPUs (AMD EPYC).", "r²SCAN+rVV10 force constants in VASP, 4 runs (97 to 104 atoms): 687 to 2,316 s each on 16 vCPUs (AMD EPYC).", "r²SCAN+rVV10 elastic constants in VASP, 6 runs (97 to 104 atoms): 883 to 2,524 s each on 16 vCPUs (AMD EPYC, Intel Xeon).", "HSE06 levels in VASP, 4 runs (97 to 104 atoms): 162 to 345 s each on 16 vCPUs (AMD EPYC, Intel Xeon).", "r²SCAN optical spectrum in VASP, 4 runs (97 to 104 atoms): 506 to 895 s each on 16 vCPUs (AMD EPYC, Intel Xeon)."]}